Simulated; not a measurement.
{"formula": "La2Mo2O9", "space_group": "P1", "property": "Bader charges", "method": {"name": "r²SCAN, with Bader's analysis of the density", "program": "our DFT code", "known_error": "In our tests on over 100 crystals, our DFT code's and VASP's mean charges of an element differed by 0.01 e in the median, and by about 0.3 e at most, in perchlorates, where our DFT code's match a calculation with all the electrons."}, "notes": ["Sites are numbered by element in the order of the structure's list, and are given only where an element's atoms differ by 0.05 e or more.", "A Bader charge is not an oxidation state: in a salt it's usually smaller, and in an alloy it also counts how the atoms share the space.", "Our own script averages the atoms' charges, and gives any maximum of the density on a bond between two like atoms of a non-metal or metalloid to those atoms.", "The remaining notes are on the crystal's structure and ground state.", "In a wide-gap oxide of Ti, V, Nb, Ta, Mo or W, the gap in r²SCAN is typically 0 to 15% below the measured edge of absorption, by our tests."], "values": {"mean_charges_e": {"La": 2.27, "Mo": 2.75, "O": -1.12}, "charges_of_unlike_sites_e": {"Mo1": 2.79, "Mo2": 2.79, "Mo3": 2.7, "Mo4": 2.74, "O1": -1.05, "O2": -1.1, "O3": -1.22, "O4": -1.2, "O5": -1.04, "O6": -1.2, "O7": -1.15, "O8": -1.07, "O9": -1.05, "O10": -1.04, "O11": -1.09, "O12": -1.15, "O13": -1.28, "O14": -1.11, "O15": -1.1, "O16": -1.11, "O17": -1.05, "O18": -1.12}, "mean_basin_volumes_Å3": {"La": 18.2, "Mo": 10.1, "O": 14.5}}, "structure": {"cell": {"a": 7.177, "b": 7.218, "c": 7.234, "alpha": 92.16, "beta": 91.44, "gamma": 90.25}, "sites": [["La", "1a", 0, 0, 0], ["La", "1a", 0.1788, 0.3116, 0.5004], ["La", "1a", 0.5089, 0.7889, 0.7454], ["La", "1a", 0.7367, 0.5184, 0.1749], ["Mo", "1a", 0.1838, 0.4555, 0.9768], ["Mo", "1a", 0.54, 0.9807, 0.1941], ["Mo", "1a", 0.6447, 0.3268, 0.638], ["Mo", "1a", 0.986, 0.8391, 0.5221], ["O", "1a", 0.0073, 0.9789, 0.3311], ["O", "1a", 0.0354, 0.6508, 0.0186], ["O", "1a", 0.057, 0.3222, 0.1623], ["O", "1a", 0.1034, 0.249, 0.8216], ["O", "1a", 0.1936, 0.8891, 0.6456], ["O", "1a", 0.2786, 0.5353, 0.7508], ["O", "1a", 0.3507, 0.9228, 0.0248], ["O", "1a", 0.3937, 0.1151, 0.3419], ["O", "1a", 0.3989, 0.4774, 0.0993], ["O", "1a", 0.5012, 0.1459, 0.7082], ["O", "1a", 0.5233, 0.4684, 0.4791], ["O", "1a", 0.6243, 0.8214, 0.3707], ["O", "1a", 0.6901, 0.8085, 0.0246], ["O", "1a", 0.6962, 0.1609, 0.1262], ["O", "1a", 0.7061, 0.4787, 0.8285], ["O", "1a", 0.8261, 0.9038, 0.697], ["O", "1a", 0.8424, 0.2508, 0.5217], ["O", "1a", 0.974, 0.6017, 0.4476]], "relaxed_in": "r²SCAN", "starting_structure": "a calculated one from the Alexandria database"}, "ground_state": {"method": "r²SCAN", "program": "our DFT code", "energy_above_hull_meV_per_atom": 22, "magnetic_order": "none"}, "notes_on_the_results": {"notes": ["The remaining notes are on the crystal's structure and ground state.", "Another structure of this formula, one built by analogy in space group P-1, lies 22 meV per atom below the crystal."]}, "run_times": {"this_property": ["Our DFT code, r²SCAN single point with Bader charges (26 atoms, 108 k-points): 37 s on 16 vCPUs (AMD EPYC)."]}}